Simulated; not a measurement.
{"formula": "LaAu2Ge2", "space_group": "I4/mmm", "property": "sound speeds, the Debye temperature, and rough estimates of the thermal conductivity", "method": {"name": "Christoffel's equation for sound, starting from the crystal as relaxed in rVV10", "program": "VASP 6.6.1", "run_in": "rVV10", "by_quantity": ["Debye temperature, longitudinal speed of sound, transverse speed of sound: rVV10, from the elastic constants"], "in_general": "The elastic constants, from strained cells in the ground state's own method, give the speeds and the Debye temperature. Cahill's model gives the conductivity of a glass, and Slack's formula a rough one for the crystal, with no scattering calculated and the anharmonicity guessed from Poisson's ratio. In our test on 51 measured crystals, with r²SCAN's elastic constants, Slack's was typically off by a factor of 2.6, either way. The ground state's own program gives the stresses. Our own scripts fit the elastic constants to them, and apply the published formulas."}, "caution": "Some of these results are doubtful; see the notes after them.", "values": {"longitudinal_sound_speed_of_a_polycrystal_in_km/s": 3.27, "shear_sound_speed_of_a_polycrystal_in_km/s": 1.52, "Debye_mean_of_the_sound_speeds_in_km/s": 1.7, "highest_sound_speed_in_any_direction_in_km/s": 3.51, "lowest_sound_speed_in_any_direction_in_km/s": 1.19, "acoustic_impedance_of_a_polycrystal_in_MRayl": 33.3, "Debye_temperature_from_the_elastic_constants_in_K": 180, "least_lattice_thermal_conductivity_at_300_K_by_Cahill's_model_in_W/(m_K)": 0.43, "lattice_thermal_conductivity_at_300_K_by_Slack's_formula_in_W/(m_K)": null}, "structure": {"cell": {"a": 4.556, "c": 10.651}, "sites": [["La", "2a", 0, 0, 0], ["Au", "4d", 0, 0.5, 0.25], ["Ge", "4e", 0, 0, 0.3826]], "relaxed_in": "rVV10", "starting_structure": "a calculated one from the Alexandria database"}, "notes_on_the_results": {"notes": ["Sound, from the elastic constants by VASP's rVV10: in a polycrystal 3.27 km/s lengthwise and 1.52 in shear, from a bulk modulus of 77.8 GPa, a shear modulus of 23.4 GPa and a density of 10.19 g/cm³. Its acoustic impedance is 33.3 MRayl.", "The three waves' speeds in km/s are 3.30, 1.67 and 1.35 along a; 3.44, 1.67 and 1.67 along c. Over all directions they range from 1.19 to 3.51.", "Debye temperature: 180 K, from a mean speed of 1.70 km/s, which is over the single crystal's directions and weights the slowest waves most.", "Cahill's model gives 0.43 W/(m K) at 300 K for the conductivity that its lattice would have as a glass, which is roughly the least that it could have.", "In rVV10 it is a metal, whose electrons carry and scatter heat, so Slack's estimate is left out.", "A strain moves atoms by up to 0.22 Å, so a constant may depend on the strain's size."]}, "run_times": {"this_calculation": ["The learned potential PET-OMat, finite-difference Hessian to precondition DFT's relaxation, 5 runs (5 atoms): 11 to 15 s each on 4 vCPUs, summing to 65 s.", "VASP, rVV10 relaxation in a fixed cell for the elastic constants, 5 runs (5 atoms, 15×15×15 k-mesh): from 6.5 min (2 steps) to 4.6 h (15 steps) on 16 vCPUs, summing to 6.3 h.", "VASP, rVV10 single point for the elastic constants (5 atoms, 15×15×15 k-mesh): 4.2 min on 16 vCPUs (AMD EPYC).", "Together these used 102 vCPU-hours."]}}